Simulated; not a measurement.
{"formula": "ScMgIn", "space_group": "P3m1", "property": "Bader charges", "method": {"name": "r²SCAN, with Bader's analysis of the density", "program": "our DFT code", "known_error": "In our tests on over 100 crystals, our DFT code's and VASP's mean charges of an element differed by 0.01 e in the median, and by about 0.3 e at most, in perchlorates, where our DFT code's match a calculation with all the electrons."}, "notes": ["Sites are numbered by element in the order of the structure's list, and are given only where an element's atoms differ by 0.05 e or more.", "A Bader charge is not an oxidation state: in a salt it's usually smaller, and in an alloy it also counts how the atoms share the space.", "Our own script averages the atoms' charges, and gives any maximum of the density on a bond between two like atoms of a non-metal or metalloid to those atoms.", "Electrons between the atoms, as in an electride, count as an atom's unless the density has a maximum there."], "values": {"mean_charges_e": {"Sc": 1.28, "Mg": 1.28, "In": -2.56}, "charges_of_unlike_sites_e": {"Mg1": 1.09, "Mg2": 1.46, "In1": -2.67, "In2": -2.45}, "mean_basin_volumes_Å3": {"Sc": 14.2, "Mg": 9.0, "In": 43.2}}, "structure": {"cell": {"a": 4.949, "c": 6.263}, "sites": [["Sc", "1a", 0, 0, 0], ["Sc", "1b", "1/3", "2/3", 0.3207], ["Mg", "1a", 0, 0, 0.5017], ["Mg", "1c", "2/3", "1/3", 0.6854], ["In", "1b", "1/3", "2/3", 0.8084], ["In", "1c", "2/3", "1/3", 0.1988]], "relaxed_in": "r²SCAN", "starting_structure": "a calculated one from the Alexandria database"}, "ground_state": {"method": "r²SCAN", "program": "our DFT code", "energy_above_hull_meV_per_atom": 42, "magnetic_order": "none"}, "notes_on_the_results": {"notes": ["The remaining notes are on the crystal's structure and ground state.", "Another structure of this formula, one from Alexandria in space group P6_3/mmc, lies 38 meV per atom below the crystal."]}, "run_times": {"this_property": ["Our DFT code, r²SCAN single point with Bader charges (6 atoms, 800 k-points): 34 s on 4 vCPUs (Intel Xeon)."]}}